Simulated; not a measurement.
{"material": "amorphous SiO₂/largely crystalline HfO₂ with an oxide layer of 50% B and 50% P", "family": "dipole layers between amorphous silica and largely crystalline hafnia", "design": {"dopant": "P", "codopant": "B", "share": 50}, "added_cations_1e14_per_cm2": {"B": 3.63, "P": 3.63}, "method": "Learned potentials made this structure. NEP89 quenched the two films, and PET-MAD relaxed them, and then, with every mass set to 25 u, melted the middle of the stack at 5000 K, held it at 3200 K for 4.5 ps, cooled it to 1400 K in 9 ps and then to 100 K, and relaxed it. r²SCAN at 500 eV (PAW, Γ point, dipole correction) then relaxed it for up to 12 steps, towards 0.12 eV/Å. Atoms tagged 0 stayed where the potentials put them, and those tagged 2 moved as one body. The undoped stacks' and crystalline oxides' values were calculated beforehand in the DFT code, with the same PAW files. A threshold shift is the vacuum step of a blank, which is the same stack with a layer of HfO₂, less this stack's. In trials with P alone, no chain of bonds joined the silica to the hafnia in 3 of 16 cells. The shift of such a cell is that of two separate faces with the oxide between them, and not of a bonded gate stack.", "check_against_measurements": "This method missed its check: for six elements, differences between mean shifts were 0.32 V off, where 0.25 was allowed and predicting no change gives 0.44. That supports a large change's direction, and not its size. The other quantities are unchecked. No measured shift was compared for B. No measured shift was compared for P.", "limits": "There is no silicon channel, gate metal or fixed charge, and the layer was put at the interface by hand. The potentials have no explicit long-range electrostatics. PET-MAD's energies favour large dipoles more than r²SCAN's do, so it probably exaggerates differences between layers. The slab's free faces can set its gap. The melt's height is fixed by an assumed volume for each oxide, which the added thickness mostly repeats.", "note": "This is one small glass. Its step scatters from glass to glass by 0.6 to 1.2 V, depending on the layer, so only the mean of many is a prediction. A state's shares are as the DFT code divides it among the atoms, and another division would give other shares.", "zero_of_the_shifts": "The blank only adds HfO₂ to HfO₂, which should shift nothing, yet its vacuum step lies 0.26 ± 0.05 V from that of the stack with no layer, for an unknown cause. So the zero of these shifts is unsure by about that much, and those from the blank were mostly more negative than the measured ones.", "threshold_shift_of_all_cells_V": {"mean": -0.343, "standard_error": 0.113, "cells": 126, "mean_from_the_stack_with_no_layer": -0.078}, "r2SCAN": {"vacuum_step_hafnia_less_silica_eV": -0.965, "slab_gap_eV": 3.916, "highest_filled_state_shares": {"O": 0.93, "Si": 0.0, "Hf": 0.07, "P": 0.0, "B": 0.01}, "lowest_empty_state_shares": {"O": 0.35, "Si": 0.0, "Hf": 0.64, "P": 0.0, "B": 0.0}, "threshold_shift_V": -0.62, "largest_force_left_eV_per_angstrom": 0.101, "dopants": {"B": {"effective_coordination_number": 2.96, "oxygen_bond_angstrom": 1.375, "share_of_its_oxygens_on_Si": 0.42, "share_of_its_oxygens_on_Hf": 0.5}, "P": {"effective_coordination_number": 3.98, "oxygen_bond_angstrom": 1.532, "share_of_its_oxygens_on_Si": 0.12, "share_of_its_oxygens_on_Hf": 0.81}}, "Si_O_Si_bridges": 43, "oxygens_on_one_Si": 10, "O_O_bonds": 0}, "structure_from_the_learned_potentials": {"cell_angstrom": [10.5, 10.5, 30.0], "elements": "O O Si O O O O Si O O O Si O O O Si O Si Si O O O O O O O Si O Si Si O O O Si O O Si O Si O Si O O O O Si O O Si O Si O O O O Si O O Si O O Si Si O O Si Si O Si Si O O O Hf O Hf O Hf Hf Hf Hf Hf O O O O O Hf O O O O O O O Hf O Hf O Hf O Hf O O Hf O Hf O Hf O O O Hf O O O O Hf O O O O O Hf O Hf Hf O O O Hf O Hf O O O O Hf O Hf O O O O O O P O O B O P B O O O O O O O O P P O B B O O", "tags": "011101100111100111110100110110010101000001100110000011000111101100001101111222121222221211121211222122211122121111222122121211211211111122222121111111111111111111111111", "positions_angstrom": [[8.967, 6.445, 8.498], [9.136, 9.486, 15.52], [10.078, 4.455, 12.724], [5.065, 6.598, 10.155], [9.405, 0.626, 8.384], [9.637, 7.527, 12.143], [9.244, 5.156, 10.64], [9.169, 3.607, 6.629], [5.308, 5.463, 5.67], [6.03, 2.124, 15.232], [8.642, 5.282, 12.877], [8.623, 6.372, 11.613], [1.596, 8.23, 11.978], [7.286, 8.563, 8.262], [1.901, 3.538, 7.911], [2.762, 1.161, 13.402], [0.042, 0.635, 10.862], [2.054, 4.355, 9.281], [9.52, 10.383, 9.824], [2.933, 9.456, 10.065], [4.008, 9.13, 7.751], [3.636, 4.694, 9.321], [6.119, 5.39, 8.103], [0.86, 5.498, 9.172], [5.992, 0.552, 11.511], [9.283, 0.798, 13.354], [3.455, 10.267, 8.746], [10.069, 3.01, 11.961], [2.973, 9.022, 11.639], [6.698, 5.622, 6.551], [3.082, 10.198, 5.589], [1.117, 1.222, 13.298], [2.336, 0.606, 7.922], [6.297, 6.02, 14.244], [7.866, 4.524, 6.204], [10.497, 3.975, 14.217], [9.377, 0.523, 6.757], [7.292, 7.122, 6.196], [1.704, 3.716, 6.308], [3.676, 7.601, 5.455], [1.979, 0.696, 6.328], [3.195, 10.409, 12.46], [6.108, 6.247, 12.618], [3.804, 6.419, 7.635], [4.608, 0.813, 9.269], [3.441, 3.623, 11.622], [6.987, 1.79, 9.906], [8.884, 2.026, 6.305], [8.414, 7.812, 9.172], [9.402, 3.874, 8.214], [4.685, 5.792, 8.826], [0.396, 0.261, 6.18], [2.068, 3.531, 10.699], [3.236, 2.633, 12.892], [2.661, 4.949, 5.746], [9.754, 5.168, 9.119], [0.123, 4.007, 5.947], [0.759, 5.57, 12.394], [10.308, 1.429, 12.287], [3.798, 5.163, 12.037], [7.729, 7.261, 10.574], [7.172, 8.71, 6.628], [0.614, 7.186, 12.719], [4.734, 2.97, 10.881], [8.358, 9.813, 6.259], [4.127, 9.036, 6.134], [3.829, 6.07, 6.052], [2.122, 2.226, 5.752], [4.744, 6.478, 11.742], [5.411, 1.628, 10.384], [5.762, 9.239, 5.962], [9.69, 8.802, 9.45], [5.622, 4.531, 18.798], [10.282, 6.319, 17.752], [1.689, 3.766, 15.987], [3.779, 9.47, 23.01], [0.278, 5.589, 24.49], [2.026, 1.634, 24.113], [2.931, 10.279, 16.566], [7.274, 4.226, 23.02], [5.474, 5.753, 20.361], [2.027, 6.886, 24.118], [9.017, 5.636, 22.538], [7.279, 8.034, 24.545], [9.015, 0.386, 22.527], [0.277, 8.032, 24.54], [4.61, 7.364, 19.51], [0.277, 4.223, 23.015], [5.762, 7.779, 16.874], [0.833, 1.329, 19.635], [7.205, 1.752, 20.164], [5.53, 8.356, 22.729], [6.765, 10.398, 16.238], [2.026, 5.635, 22.534], [8.737, 4.745, 18.833], [1.753, 5.833, 20.337], [7.274, 2.781, 24.542], [7.276, 9.472, 23.01], [9.023, 3.11, 22.726], [8.662, 5.914, 20.48], [9.026, 8.356, 22.726], [0.276, 9.471, 23.011], [7.271, 0.339, 24.484], [2.314, 7.808, 20.165], [7.65, 8.401, 16.244], [1.196, 0.514, 17.357], [9.022, 1.635, 24.112], [5.525, 3.109, 22.728], [2.205, 2.554, 20.356], [5.528, 5.638, 22.536], [0.705, 7.334, 14.318], [6.819, 2.079, 17.533], [10.288, 0.409, 15.079], [8.661, 7.454, 17.591], [3.778, 0.336, 24.483], [2.028, 3.106, 22.723], [0.277, 2.779, 24.535], [9.02, 0.112, 20.402], [5.524, 0.386, 22.524], [3.777, 8.031, 24.54], [10.396, 6.677, 19.82], [2.027, 8.356, 22.726], [7.245, 9.758, 20.85], [5.528, 6.885, 24.123], [7.098, 6.953, 20.365], [7.229, 3.43, 18.996], [5.525, 1.632, 24.113], [6.374, 4.416, 14.58], [3.679, 6.364, 16.996], [0.269, 0.339, 24.483], [5.58, 0.621, 20.541], [1.296, 9.481, 15.208], [3.123, 4.39, 17.251], [0.708, 4.133, 20.868], [7.201, 4.397, 20.911], [2.812, 3.051, 18.616], [7.274, 5.589, 24.5], [9.026, 6.886, 24.122], [3.774, 2.778, 24.542], [3.777, 4.223, 23.017], [2.024, 0.384, 22.53], [4.856, 6.584, 14.837], [3.777, 5.588, 24.492], [4.022, 1.772, 20.665], [7.425, 6.996, 14.832], [10.438, 9.51, 20.957], [3.573, 8.486, 19.659], [10.126, 2.287, 15.945], [8.166, 10.342, 10.724], [5.638, 3.491, 15.296], [0.814, 7.604, 16.639], [6.053, 1.2, 16.522], [7.157, 0.702, 10.777], [9.561, 0.381, 18.472], [4.121, 9.492, 20.737], [3.684, 8.562, 15.756], [4.599, 3.814, 16.065], [9.952, 4.761, 16.481], [4.655, 0.881, 17.093], [3.084, 0.941, 14.941], [3.586, 4.781, 20.816], [0.186, 3.688, 15.706], [4.494, 7.334, 16.17], [1.658, 5.452, 18.383], [0.386, 0.734, 18.451], [0.922, 8.145, 15.408], [4.101, 7.926, 12.072], [3.357, 9.293, 18.395]]}, "structure_after_r2SCAN": {"cell_angstrom": [10.5, 10.5, 30.0], "elements": "O O Si O O O O Si O O O Si O O O Si O Si Si O O O O O O O Si O Si Si O O O Si O O Si O Si O Si O O O O Si O O Si O Si O O O O Si O O Si O O Si Si O O Si Si O Si Si O O O Hf O Hf O Hf Hf Hf Hf Hf O O O O O Hf O O O O O O O Hf O Hf O Hf O Hf O O Hf O Hf O Hf O O O Hf O O O O Hf O O O O O Hf O Hf Hf O O O Hf O Hf O O O O Hf O Hf O O O O O O P O O B O P B O O O O O O O O P P O B B O O", "tags": "011101100111100111110100110110010101000001100110000011000111101100001101111222121222221211121211222122211122121111222122121211211211111122222121111111111111111111111111", "positions_angstrom": [[8.967, 6.445, 8.498], [8.762, 9.555, 15.462], [9.916, 4.466, 12.691], [5.011, 6.599, 10.166], [9.405, 0.626, 8.384], [9.528, 7.539, 12.173], [9.228, 5.182, 10.634], [9.169, 3.607, 6.629], [5.308, 5.463, 5.67], [5.567, 2.143, 15.195], [8.469, 5.287, 12.818], [8.544, 6.385, 11.589], [1.475, 8.218, 11.93], [7.286, 8.563, 8.262], [1.901, 3.538, 7.911], [2.563, 1.176, 13.419], [-0.065, 0.646, 10.886], [2.052, 4.356, 9.276], [9.461, 10.38, 9.826], [2.877, 9.488, 10.059], [4.008, 9.13, 7.751], [3.64, 4.678, 9.308], [6.119, 5.39, 8.103], [0.86, 5.498, 9.172], [5.909, 0.485, 11.53], [9.072, 0.884, 13.323], [3.455, 10.267, 8.746], [9.957, 3.036, 11.911], [2.843, 9.043, 11.63], [6.698, 5.622, 6.551], [3.082, 10.198, 5.589], [0.929, 1.251, 13.316], [2.336, 0.606, 7.922], [5.996, 6.054, 14.292], [7.866, 4.524, 6.204], [10.212, 3.969, 14.201], [9.377, 0.523, 6.757], [7.292, 7.122, 6.196], [1.704, 3.716, 6.308], [3.676, 7.601, 5.455], [1.979, 0.696, 6.328], [3.013, 10.424, 12.477], [5.924, 6.285, 12.668], [3.804, 6.419, 7.635], [4.608, 0.813, 9.269], [3.339, 3.615, 11.656], [6.934, 1.806, 10.013], [8.884, 2.026, 6.305], [8.414, 7.812, 9.172], [9.402, 3.874, 8.214], [4.685, 5.792, 8.826], [0.396, 0.261, 6.18], [2.015, 3.523, 10.678], [3.073, 2.644, 12.925], [2.661, 4.949, 5.746], [9.754, 5.168, 9.119], [0.123, 4.007, 5.947], [0.632, 5.564, 12.426], [10.154, 1.465, 12.289], [3.67, 5.172, 12.023], [7.671, 7.26, 10.541], [7.172, 8.71, 6.628], [0.514, 7.186, 12.721], [4.643, 2.928, 10.963], [8.358, 9.813, 6.259], [4.127, 9.036, 6.134], [3.829, 6.07, 6.052], [2.122, 2.226, 5.752], [4.61, 6.497, 11.737], [5.351, 1.612, 10.442], [5.762, 9.239, 5.962], [9.682, 8.8, 9.464], [5.072, 4.6, 18.755], [9.876, 6.386, 17.723], [1.334, 3.842, 16.025], [3.25, 9.598, 22.983], [-0.252, 5.717, 24.463], [1.497, 1.761, 24.087], [2.56, 10.343, 16.581], [6.745, 4.354, 22.993], [4.962, 5.813, 20.347], [1.498, 7.014, 24.091], [8.488, 5.764, 22.512], [6.75, 8.162, 24.518], [8.486, 0.513, 22.5], [-0.252, 8.159, 24.514], [3.984, 7.383, 19.581], [-0.252, 4.351, 22.989], [5.408, 7.856, 16.891], [0.41, 1.431, 19.572], [6.655, 1.858, 20.097], [5.001, 8.483, 22.702], [6.393, 10.47, 16.23], [1.497, 5.763, 22.508], [8.227, 4.834, 18.777], [1.259, 5.95, 20.33], [6.745, 2.909, 24.516], [6.747, 9.6, 22.984], [8.494, 3.237, 22.7], [8.151, 6.001, 20.427], [8.497, 8.484, 22.699], [-0.253, 9.599, 22.985], [6.742, 0.467, 24.458], [1.707, 7.979, 20.141], [7.292, 8.475, 16.242], [0.764, 0.566, 17.31], [8.493, 1.763, 24.086], [4.996, 3.237, 22.702], [1.736, 2.683, 20.338], [4.999, 5.766, 22.51], [0.634, 7.35, 14.31], [6.446, 2.213, 17.441], [9.957, 0.457, 15.111], [8.285, 7.57, 17.613], [3.249, 0.464, 24.456], [1.499, 3.234, 22.697], [-0.252, 2.907, 24.509], [8.514, 0.231, 20.361], [4.995, 0.514, 22.498], [3.248, 8.158, 24.514], [9.908, 6.731, 19.793], [1.498, 8.484, 22.699], [6.729, 9.876, 20.824], [4.999, 7.013, 24.096], [6.574, 7.026, 20.28], [6.716, 3.533, 18.941], [4.996, 1.76, 24.086], [6.011, 4.447, 14.61], [3.31, 6.458, 16.968], [-0.26, 0.466, 24.456], [5.059, 0.702, 20.5], [0.963, 9.537, 15.214], [2.771, 4.481, 17.28], [0.191, 4.258, 20.836], [6.682, 4.493, 20.869], [2.392, 3.126, 18.604], [6.744, 5.717, 24.474], [8.496, 7.014, 24.095], [3.244, 2.906, 24.516], [3.248, 4.35, 22.99], [1.495, 0.511, 22.504], [4.551, 6.671, 14.832], [3.248, 5.716, 24.465], [3.517, 1.858, 20.672], [7.138, 6.985, 14.918], [9.905, 9.625, 20.926], [3.015, 8.57, 19.674], [9.765, 2.355, 15.96], [8.079, 10.287, 10.68], [5.228, 3.527, 15.283], [0.42, 7.659, 16.619], [5.665, 1.262, 16.508], [7.086, 0.659, 10.813], [9.117, 0.488, 18.436], [3.589, 9.577, 20.726], [3.347, 8.647, 15.74], [4.193, 3.869, 16.047], [9.581, 4.839, 16.432], [4.311, 0.923, 17.18], [2.854, 0.963, 14.963], [3.067, 4.819, 20.814], [-0.158, 3.744, 15.706], [4.151, 7.417, 16.159], [1.26, 5.556, 18.381], [-0.051, 0.821, 18.408], [0.654, 8.181, 15.399], [3.972, 7.949, 12.044], [2.911, 9.35, 18.38]]}, "run_times": ["melt and quench of 2 cells with the learned potential PET-MAD, 64 runs (168 atoms): 2,124 to 6,098 s each on 4 vCPUs (AMD EPYC, Intel Xeon).", "r²SCAN relaxation, 128 runs (168 atoms): 118 to 1,279 s each on 16 vCPUs (AMD EPYC, Intel Xeon).", "HSE06 single point, 4 runs (168 atoms): 417 to 1,063 s each on 16 vCPUs (AMD EPYC, Intel Xeon)."]}